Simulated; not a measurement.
{"formula": "Zr5Rh4Pd", "space_group": "P4/mmm", "property": "Bader charges", "method": {"name": "r²SCAN, with Bader's analysis of the density", "program": "our DFT code", "known_error": "In our tests on over 100 crystals, our DFT code's and VASP's mean charges of an element differed by 0.01 e in the median, and by about 0.3 e at most, in perchlorates, where our DFT code's match a calculation with all the electrons."}, "notes": ["A Bader charge is not an oxidation state: in a salt it's usually smaller, and in an alloy it also counts how the atoms share the space.", "Our own script averages the atoms' charges, and gives any maximum of the density on a bond between two like atoms of a non-metal or metalloid to those atoms.", "Electrons between the atoms, as in an electride, count as an atom's unless the density has a maximum there."], "structure": {"cell": {"a": 3.283, "c": 16.562}, "sites": [["Zr", "1a", 0, 0, 0], ["Zr", "2g", 0, 0, 0.1972], ["Zr", "2g", 0, 0, 0.3946], ["Rh", "2h", 0.5, 0.5, 0.0974], ["Rh", "2h", 0.5, 0.5, 0.2938], ["Pd", "1d", 0.5, 0.5, 0.5]], "relaxed_in": "r²SCAN", "starting_structure": "a calculated one from the Alexandria database"}, "values": {"mean_charges_e": {"Zr": 1.57, "Rh": -1.6, "Pd": -1.45}, "mean_basin_volumes_Å3": {"Zr": 13.8, "Rh": 21.8, "Pd": 22.4}}, "ground_state": {"method": "r²SCAN", "program": "our DFT code", "energy_above_hull_meV_per_atom": 77, "magnetic_order": "none"}, "run_times": {"this_property": ["Our DFT code, r²SCAN single point with Bader charges (10 atoms, 484 k-points): 36 s on 4 vCPUs (Intel Xeon)."]}}